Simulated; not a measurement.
{"layers_of": "EtCp", "formula": "C7H9", "series": "Only the coverage changes.", "abbreviations": {"EtCp": "ethylcyclopentadienyl, C7H9"}, "face": "Co(0001)", "about": "Part of a network of reactions for the thermal atomic layer deposition of Co on itself. The slab was cut from the crystal at rev-vdW-DF2's lattice (a = 2.478, c = 4.003 Å), and is 6.0 Å thick, with its lowest 50% of atoms held. It's a magnet in rev-vdW-DF2, with up to 1.7 μB on an atom, and the learned potentials that proposed its structures take no spin. In rev-vdW-DF2's tests of this slab with Cl, CO and an adatom, a finer k-mesh than the energies' moved an energy of adsorption by up to 0.02 eV (1.2%), a wider cell (where the site was the same) by 0.01 eV (0.7%), and more held layers by 0.02 eV (0.9%), where the percentages are of those energies' mean size. r²SCAN+rVV10 makes the clean slab a stronger magnet than rev-vdW-DF2 does (1.80 μB an atom against 1.67), and can stand apart on it: counted from CH₄ and H₂, it puts a C atom 0.67 eV higher, against at most 0.13 on the pure metals without spin.", "method": "Plane-wave PAW DFT in our DFT code. rev-vdW-DF2 made the structures and vibrations, from starts that learned potentials proposed, and r²SCAN+rVV10, optB88-vdW and RPBE are single points on those structures. optB88-vdW is close kin to rev-vdW-DF2, so their agreement shows little. RPBE has no dispersion, so it binds large fragments too weakly, to the slab and to each other. A star marks what is adsorbed. Energies are electronic, with no zero-point energy unless they say so. PET-MAD ran with D3 dispersion. The slab is Co64, with its lowest 32 atoms held, in a cell of 0.85 nm² by 27.5 Å, with a dipole correction. Its k-mesh is 2×2 shifted for structures and 3×3 shifted for energies, which are extrapolated from a Gaussian smearing of 0.2 eV. Each energy had a search for lower electronic states. rev-vdW-DF2's also tested for a magnet, and the other methods have spin only where it found one. Each layer is the lowest that was found with every copy whole and touching the slab, and with no atom of the slab over about 1.8 Å from its site. It has to repeat with the cell, so an order that doesn't fit is missed. Copies may not come within bonding distance, of about 1.25 single bonds, except by metal, Si or B atoms, or as bare P. Nothing here tests a layer against breaking up, or against a compound of the film. The cell holds only a few copies, and some counts can't pack evenly in it. So where the binding jumps, and by how much, depends on the cell as well as on the ligand. ", "known_errors": ["Against 9 binding energies of H, O and small molecules on Ru, Rh and Ir, derived from measurements, the mean absolute error was 0.33 eV (29% of the mean size) in rev-vdW-DF2, 0.49 (43%) in r²SCAN+rVV10, 0.33 (29%) in optB88-vdW and 0.29 (25%) in RPBE. In rev-vdW-DF2, all of them were too strong. RPBE's error is mostly that of NH₃ and two alkanes, which it binds too weakly or not at all. In rev-vdW-DF2, 7 differences between them of over 0.2 eV (0.61 on average) were 25% off, and 100% had the right sign. So rev-vdW-DF2 missed our pass mark (0.2 eV and 25%, with differences under 50% off and 85% right in sign). Trends between faces are barely tested. No measured case had a halogen, a precursor or a large ligand, or was on Mo or a compound.", "Against the 7 densest layers seen in vacuum on Ru and Rh, the mean absolute error was 0.10 of a layer (17% of the mean size) in rev-vdW-DF2, 0.14 (23%) in r²SCAN+rVV10, 0.10 (17%) in optB88-vdW and 0.08 (14%) in RPBE. Ours end where one more molecule binds by under 30 kT, partly at assumed temperatures, and Cl's and Br's were 56% and 31% too dense in rev-vdW-DF2, though slow sticking may limit the measured ones. Against 2 measured falls of binding with coverage on Ru, the mean absolute error was 0.18 eV (41% of the mean size) in rev-vdW-DF2, 0.15 (34%) in r²SCAN+rVV10, 0.18 (40%) in optB88-vdW and 0.07 (16%) in RPBE. So rev-vdW-DF2 met our pass mark (20% in the layers, and 0.2 eV and 50% in the falls). No measured case was of a large ligand, or on Mo or a compound.", "For 42 random fragments and faces, a search twice as long from another seed differed by 0.010 eV a copy on average over 216 counts (4% of their mean change with coverage), and 0.24 at worst, where no atom of the slab had moved by over 0.8 Å. Where one had, it was 0.037 eV a copy on average over 69 counts (11% of their mean change with coverage), and 0.23 at worst.", "In 54 random cases with no spin in the narrower cells, VASP's r²SCAN+rVV10 gave the changes in a copy's mean energy with coverage within 0.011 eV of this program's on average (2.4% of their mean size), and 0.05 eV at worst."], "search": "At each count the learned potential PET-MAD began 48 to 96 relaxations, of ordered and random arrangements and of changes to the lowest. Another learned potential also ranked the lowest, with short anneals. DFT relaxed up to 5 of each count, and a lower one may exist.", "reaction": "7 CH4(g) → (EtCp)* + 9.5 H2(g)", "how_to_read": "A further copy's energy is the mean for those added since the row before. Structures have z from the clean slab's highest atom, and leave out H. Distances between copies leave out H.", "clean_face_in_rev-vdW-DF2": {"sides_Å": [[9.91, 0.0], [-4.96, 8.58]], "repeats_of_its_smallest_cell": 16, "work_function_eV": 5.21, "highest_atoms_Å": "Co 0.00 1.43 -1.94; Co -1.24 3.57 -1.94; Co -2.48 5.72 -1.94; Co -3.72 7.87 -1.94; Co 2.48 1.43 -1.94; Co 1.24 3.57 -1.94; Co 0.00 5.72 -1.94; Co -1.24 7.87 -1.94; Co 4.96 1.43 -1.94; Co 3.72 3.57 -1.94; Co 2.48 5.72 -1.94; Co 1.24 7.87 -1.94; Co 7.44 1.43 -1.94; Co 6.20 3.58 -1.94; Co 4.96 5.72 -1.94; Co 3.72 7.87 -1.94; Co 1.24 0.71 0.00; Co 0.00 2.86 0.00; Co -1.24 5.01 0.00; Co -2.48 7.15 0.00; Co 3.72 0.72 0.00; Co 2.47 2.86 0.00; Co 1.24 5.01 0.00; Co 0.00 7.15 0.00; Co 6.19 0.71 0.00; Co 4.95 2.86 0.00; Co 3.72 5.01 0.00; Co 2.48 7.15 0.00; Co 8.67 0.71 0.00; Co 7.43 2.86 0.00; Co 6.19 5.01 0.00; Co 4.95 7.15 0.00"}, "layers": [{"copies": 1, "per_nm²": 1.2, "each_further_copy_eV": {"rev-vdW-DF2": 5.29, "r²SCAN+rVV10": 6.14, "optB88-vdW": 5.38, "RPBE": 7.9, "range": "2.61 eV, 42% of their mean size (0.85 eV without RPBE)", "signs": "agree"}, "in_rev-vdW-DF2": {"copies_by_their_bonds": {"C to 1 Co (×4); C to 2 Co": 1}, "bonds_to_the_slab_Å": {"C–Co": "2.00 to 2.34"}, "mean_bader_charge_e": -0.49, "work_function_eV": 4.07, "moment_of_the_cell_μB": {"clean": 106.89, "with_it": 105.26}, "largest_move_of_a_slab_atom_Å": 0.11, "structure_Å": "C 7.08 2.18 4.39; C 7.09 1.83 2.90; C 7.22 3.06 2.03; C 6.17 4.10 2.01; C 6.80 5.41 2.04; C 8.26 5.22 2.01; C 8.50 3.78 1.92"}}, {"copies": 2, "per_nm²": 2.4, "each_further_copy_eV": {"rev-vdW-DF2": 5.68, "r²SCAN+rVV10": 6.73, "optB88-vdW": 5.72, "RPBE": 8.71, "range": "3.03 eV, 45% of their mean size (1.05 eV without RPBE)", "signs": "agree"}, "mean_of_all_copies_eV": {"rev-vdW-DF2": 5.48, "r²SCAN+rVV10": 6.44, "optB88-vdW": 5.55, "RPBE": 8.3}, "in_rev-vdW-DF2": {"copies_by_their_bonds": {"C to 1 Co (×5)": 2}, "bonds_to_the_slab_Å": {"C–Co": "2.01 to 2.15"}, "to_the_nearest_other_copy_Å": "3.48", "mean_bader_charge_e": -0.58, "work_function_eV": 3.63, "moment_of_the_cell_μB": {"clean": 106.89, "with_it": 103.52}, "largest_move_of_a_slab_atom_Å": 0.1, "structure_Å": "C 5.42 7.40 4.43; C 5.75 7.60 2.95; C 4.70 7.00 2.04; C 3.34 7.56 1.98; C 2.36 6.49 2.01; C 3.10 5.22 2.01; C 4.51 5.54 1.97; C 6.93 2.54 4.42; C 6.60 2.36 2.93; C 7.66 2.98 2.03; C 9.02 2.43 1.98; C 9.99 3.50 2.03; C 9.25 4.77 2.03; C 7.84 4.44 1.97"}}, {"copies": 3, "per_nm²": 3.5, "each_further_copy_eV": {"rev-vdW-DF2": 7.09, "r²SCAN+rVV10": 7.73, "optB88-vdW": 7.05, "RPBE": 10.05, "range": "3.00 eV, 38% of their mean size (0.68 eV without RPBE)", "signs": "agree"}, "mean_of_all_copies_eV": {"rev-vdW-DF2": 6.02, "r²SCAN+rVV10": 6.87, "optB88-vdW": 6.05, "RPBE": 8.88}, "in_rev-vdW-DF2": {"copies_by_their_bonds": {"C to 1 Co; C to 2 Co": 1, "C to 1 Co (×4); C to 2 Co": 1, "C to 1 Co (×5)": 1}, "bonds_to_the_slab_Å": {"C–Co": "2.00 to 2.26"}, "to_the_nearest_other_copy_Å": "3.12 to 3.24", "mean_bader_charge_e": -0.59, "work_function_eV": 3.58, "moment_of_the_cell_μB": {"clean": 106.89, "with_it": 103.2}, "largest_move_of_a_slab_atom_Å": 0.16, "structure_Å": "C 0.68 5.21 5.73; C -0.12 5.64 4.48; C 0.09 4.67 3.35; C -0.67 3.51 3.16; C -0.01 2.65 2.24; C 1.23 3.31 1.83; C 1.22 4.61 2.50; C 5.15 6.95 4.61; C 5.57 7.66 3.31; C 5.46 6.73 2.11; C 4.14 6.11 1.88; C 4.28 4.65 1.92; C 5.72 4.37 1.96; C 6.43 5.62 2.01; C 6.61 1.02 4.42; C 7.03 1.04 2.94; C 5.94 0.59 2.01; C 4.63 1.25 1.93; C 3.59 0.25 1.94; C 4.24 -1.07 1.90; C 5.67 -0.84 1.89"}}, {"copies": 4, "per_nm²": 4.7, "each_further_copy_eV": {"rev-vdW-DF2": 8.25, "r²SCAN+rVV10": 9.04, "optB88-vdW": 7.99, "RPBE": 10.64, "range": "2.65 eV, 30% of their mean size (1.05 eV without RPBE)", "signs": "agree"}, "mean_of_all_copies_eV": {"rev-vdW-DF2": 6.58, "r²SCAN+rVV10": 7.41, "optB88-vdW": 6.53, "RPBE": 9.32}, "in_rev-vdW-DF2": {"copies_by_their_bonds": {"C to 2 Co; H to 1 Co": 2, "C to 3 Co; H to 1 Co": 1, "C to 1 Co (×4); C to 2 Co": 1}, "bonds_to_the_slab_Å": {"C–Co": "1.96 to 2.34", "H–Co": "1.70 to 1.75"}, "to_the_nearest_other_copy_Å": "3.09 to 3.23", "mean_bader_charge_e": -0.47, "work_function_eV": 3.81, "moment_of_the_cell_μB": {"clean": 106.89, "with_it": 104.1}, "largest_move_of_a_slab_atom_Å": 0.13, "structure_Å": "C -1.41 8.55 6.45; C -1.65 9.54 5.30; C -1.45 8.92 3.95; C -0.19 8.48 3.44; C -0.40 7.84 2.22; C -1.83 7.92 1.89; C -2.43 8.59 3.03; C 2.69 10.04 5.74; C 3.82 10.02 4.71; C 3.64 9.00 3.61; C 4.32 8.99 2.39; C 4.07 7.72 1.70; C 3.12 7.01 2.57; C 2.91 7.78 3.70; C -0.08 4.70 6.14; C 0.81 5.48 5.15; C 1.03 4.73 3.87; C 0.20 4.72 2.77; C 0.66 3.71 1.81; C 1.85 3.13 2.44; C 2.07 3.77 3.65; C 5.99 4.82 4.62; C 6.43 5.48 3.31; C 6.29 4.53 2.13; C 7.19 3.37 2.05; C 6.40 2.17 1.89; C 4.99 2.55 1.89; C 4.95 4.01 1.83"}}], "denser_layers": "The search stopped once further copies bound over 3.5 eV more weakly than a lone one on PET-MAD. The last rows may lie past any real saturation.", "whether_the_methods_agree_on_further_copies": {"margin_eV": 0.05, "on_each_member's_sign": {"agree": 4, "disagree": 0}, "on_each_pair's_order": {"agree": 6, "disagree": 0}}, "doubts": ["Some of these results are doubtful; see the notes after them."], "notes_on_the_results": {"doubts": ["The layer of 2 changes the cell's moment by -3.4 μB in rev-vdW-DF2, but by -1.2 in r²SCAN+rVV10, so their magnetic states may differ.", "The layer of 3 changes the cell's moment by -3.7 μB in rev-vdW-DF2, but by -1.1 in r²SCAN+rVV10, so their magnetic states may differ.", "The layer of 4 changes the cell's moment by -2.8 μB in rev-vdW-DF2, but by -0.8 in r²SCAN+rVV10, so their magnetic states may differ."]}, "run_times": ["a search for a fragment's layers with the learned potential PET-MAD (144 atoms): 2,416 s on 16 vCPUs (AMD EPYC).", "anneals by molecular dynamics, and relaxations with a learned potential, and not DFT, 4 runs (80 to 128 atoms): 98 to 142 s each on one shared H100.", "relaxations with a learned potential, and not DFT, 4 runs (80 to 128 atoms): 2 to 5 s each on one shared H100.", "rev-vdW-DF2 relaxation of a slab in our DFT code, 19 runs (64 to 128 atoms): 82 to 1,654 s each on 16 vCPUs (AMD EPYC, Intel Xeon).", "rev-vdW-DF2 single point on a slab in our DFT code, with a search for lower electronic states, 4 runs (64 to 96 atoms): 202 to 260 s each on 16 vCPUs (AMD EPYC).", "r²SCAN+rVV10 single point on a slab in our DFT code, with a search for lower electronic states, 3 runs (64 to 96 atoms): 332 to 522 s each on 16 vCPUs (AMD EPYC, Intel Xeon).", "optB88-vdW single point on a slab in our DFT code, with a search for lower electronic states, 3 runs (64 to 96 atoms): 178 to 180 s each on 16 vCPUs (AMD EPYC).", "RPBE single point on a slab in our DFT code, with a search for lower electronic states, 3 runs (64 to 96 atoms): 255 to 527 s each on 16 vCPUs (Intel Xeon).", "rev-vdW-DF2 single point on a slab in our DFT code, with a search for lower electronic states, 2 runs (112 to 128 atoms): 116 to 441 s each on 32 vCPUs (AMD EPYC, Intel Xeon).", "r²SCAN+rVV10 single point on a slab in our DFT code, with a search for lower electronic states, 2 runs (112 to 128 atoms): 341 to 353 s each on 32 vCPUs (AMD EPYC, Intel Xeon).", "optB88-vdW single point on a slab in our DFT code, with a search for lower electronic states, 2 runs (112 to 128 atoms): 180 to 214 s each on 32 vCPUs (AMD EPYC, Intel Xeon).", "RPBE single point on a slab in our DFT code, with a search for lower electronic states, 2 runs (112 to 128 atoms): 121 to 171 s each on 32 vCPUs (AMD EPYC, Intel Xeon)."]}